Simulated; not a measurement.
{"formula": "Ca3NbAs3O", "space_group": "Pnma", "property": "refractive index and optical absorption", "method": {"name": "r²SCAN by independent particles, moved to HSE06's gap, without excitons, local fields, phonons or spin–orbit coupling", "program": "dft", "known_error": "In our tests on 54 crystals with direct gaps over 1.2 eV, it missed the refractive index measured below the gap by 3% on average, while Abbe numbers were about a quarter too high, and absorption near the edge was often only half the measured."}, "notes": ["The onsets share the error of HSE06's gap. In our tests on 150 semiconductors to which it gave 1 to 4 eV, HSE06 missed the measured gap by 0.3 eV on average, and was up to about 1 eV too narrow in ionic ones.", "Coordinates of k are in the reciprocal axes of the conventional cell.", "The remaining notes are on the crystal's structure and ground state.", "The gap in r²SCAN is typically 20 to 30% too narrow, by our tests."], "caution": "Some of these results are doubtful; see the notes after them.", "structure": {"cell": {"a": 6.113, "b": 10.315, "c": 12.416}, "sites": [["Ca", "4c", 0.2319, 0.25, 0.126], ["Ca", "8d", 0.2491, 0.5426, 0.3748], ["Nb", "4c", 0.1536, 0.25, 0.5509], ["As", "4c", 0.2383, 0.25, 0.3601], ["As", "8d", 0.2378, 0.5411, 0.128], ["O", "4c", 0.3437, 0.25, 0.9437]], "relaxed_in": "r²SCAN", "starting_structure": "a guess, made by putting other elements into another crystal's structure, and relaxing or resizing it with learned potentials"}, "values": {"refractive_index_at_long_wavelengths": 2.89, "electronic_permittivity": 8.33, "refractive_index_at_589_nm": 3.93, "refractive_index_at_589_nm_by_polarisation": {"along a": 2.99, "along b": 4.36, "along c": 4.31}, "birefringence_at_long_wavelengths": 0.498, "birefringence_at_589_nm": 1.37, "abbe_number": null, "onset_of_direct_absorption_at_1_per_μm_eV": 1.87, "onset_above_band_gap_eV": 0.08, "onset_of_direct_absorption_at_10_per_μm_eV": 2.11, "direct_absorption_at_589_nm_per_μm": 9.4, "efficiency_of_an_ideal_solar_cell_0.5_μm_thick_by_direct_absorption_percent": 24.4}, "ground_state": {"method": "r²SCAN", "program": "dft", "energy_above_hull_meV_per_atom": 0, "magnetic_order": "none"}, "notes_on_the_results": {"notes": ["Every transition is moved up by 0.31 eV, which makes the least direct gap 1.82 eV, as in HSE06. The band gap in HSE06 is 1.79 eV, and without phonons nothing is absorbed between the two.", "The transition across r²SCAN's least direct gap, at a point near k = (0, 0.37, 0.11), is weak: its Kane energy 2|p|²/m is 0.22 eV, as a mean over polarisations (0.00 along a, 0.02 along b and 0.63 along c). The first transition at that point whose mean Kane energy is 1 eV or more lies 0.57 eV higher.", "Some polarisation reaches 1 per μm at 1.82 eV, and at 1.99 eV all of them do, a spread of 0.17 eV. By axis, it is first reached at 1.91 eV along a, 1.99 eV along b and 1.82 eV along c.", "Up to 9 eV, the mean ε₂, smoothed by 0.1 eV, has a peak of 11 at 3.3 eV.", "Light of 589 nm lies above the direct gap, so the index there is the real part of a complex one, which we haven't tested and which can change fast with the wavelength. The mean index rises by 0.0785 from 656 to 486 nm, for an Abbe number of 37.3, which doesn't count, since the crystal absorbs at or near those wavelengths.", "Sunlight (AM1.5G) offers 19.8 mA/cm² above the band gap of 1.79 eV, of which a film 500 nm thick on a mirror, with no reflection at its front, absorbs 17.8. With only the radiative loss of a perfect absorber with that gap, a film's efficiency would be 24.4%."]}, "run_times": {"this_property": ["HSE06 single point with band energies (32 atoms, 18 k-points, bands at 9 k-points): 60 s on 32 vCPUs (AMD EPYC).", "r²SCAN single point with independent-particle optics (32 atoms, 24 k-points, 12-point k-mesh for the optics, 411 bands, k·p interpolation between the k-points): 5.8 min on 4 vCPUs (AMD EPYC).", "r²SCAN single point with independent-particle optics (32 atoms, 24 k-points, 1 k-point for the optics, 135 empty bands): 1.8 min on 4 vCPUs (AMD EPYC).", "Together these used 62 vCPU-minutes."]}}